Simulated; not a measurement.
{"formula": "Ti6Nb2Pd", "space_group": "P-1", "property": "orbital make-up of the electronic states", "method": {"name": "r²SCAN, with Löwdin's projections of the states", "program": "our DFT code", "known_error": "In our tests on 61 crystals, our DFT code and VASP agreed within 0.05 eV on a centre and 1 point on a share nine times in ten, but another choice of orbitals often changes a share by 10 to 60% of itself, and typically moves a centre by 0.1 eV, or by 0.3 for an early metal's d and 0.7 for a metal's p."}, "notes": ["Our DFT code projects the states on free atoms' orbitals, made orthogonal by Löwdin's method, and our own script averages over energy, so counts and shares are approximate.", "A shell's centre is the mean energy of the middle 80% of its filled states, over all its element's atoms, and its marks are the means around their 10% and 90% points. Its count includes its share of the bonds, so a formally empty shell has one too.", "Energies are from the Fermi level, and states are counted down to −12 eV, or −17 for Ti 3d and Nb 4d. A shell may have gaps between its marks, so its centre is a mean and needn't be a level. Weight in a distant band can pull a mark far out, and the centre too.", "Densities of states are of both spins, and are converged to about 5%, except beside narrow peaks and in dips. Those at the Fermi level are averaged over about 0.1 eV, so beside a steep edge they take in its tail.", "The rest of the states lies in shells that aren't named, such as most elements' outer s, or in no orbital, as between the atoms. Most metals' empty p shells aren't projected on, so their neighbours' counts and shares take in part of that weight."], "caution": "The crystal's structure or ground state is in some doubt; see the notes after the results.", "structure": {"cell": {"a": 5.355, "b": 7.098, "c": 9.144, "alpha": 108.46, "beta": 90.99, "gamma": 110.79}, "sites": [["Ti", "2i", 0.0669, 0.2181, 0.2991], ["Ti", "2i", 0.1645, 0.6515, 0.9087], ["Ti", "2i", 0.1616, 0.6629, 0.4185], ["Ti", "2i", 0.2743, 0.1139, 0.5342], ["Ti", "2i", 0.2784, 0.0969, 0.0146], ["Ti", "2i", 0.4059, 0.5575, 0.1452], ["Nb", "2i", 0.0296, 0.2104, 0.8039], ["Nb", "2i", 0.4999, 0.0023, 0.747], ["Pd", "2i", 0.3734, 0.5529, 0.6388]], "relaxed_in": "r²SCAN", "starting_structure": "a calculated one from the Alexandria database"}, "values": {"filled_shells": {"Ti 3d": {"electrons_per_atom": 2.9, "centre_eV": -1.21, "lower_mark_eV": -3.0, "upper_mark_eV": -0.2}, "Nb 4d": {"electrons_per_atom": 4.6, "centre_eV": -1.58, "lower_mark_eV": -3.1, "upper_mark_eV": -0.4}, "Pd 4d": {"electrons_per_atom": 9.2, "centre_eV": -3.93, "lower_mark_eV": -4.4, "upper_mark_eV": -2.5}}, "states_at_the_fermi_level_per_eV_per_atom": 1.23, "mean_states_per_eV_per_atom_in_ranges_from_the_fermi_level": {"−1.5 to 0 eV": 1.32, "−0.3 to 0 eV": 1.36, "0 to 0.3 eV": 1.16, "0 to 1.5 eV": 1.09}, "shares_at_the_fermi_level_percent": {"Ti 3d": 67, "Nb 4d": 16, "Pd 4d": 2, "the rest": 15}, "states_at_the_fermi_level_per_eV_per_atom_of_its_element": {"Ti 3d": 1.24, "Nb 4d": 0.87, "Pd 4d": 0.2}}, "ground_state": {"method": "r²SCAN", "program": "our DFT code", "energy_above_hull_meV_per_atom": 66, "magnetic_order": "antiferromagnetic"}, "notes_on_the_results": {"notes": ["Within 1.5 eV of the Fermi level the density of states, per eV and atom and averaged over about 0.1 eV, is highest (1.60) at −0.75 eV. It stays above half of that from −2.73 to +1.23 eV, which reaches beyond those 1.5 eV. Within 1.5 eV of the Fermi level it is lowest (0.66) at +1.40 eV.", "The remaining notes are on the crystal's structure and ground state.", "DFT often gives a metal weak moments that the real one lacks, so this one's may not be real."]}, "run_times": {"this_property": ["Our DFT code, r²SCAN single point with density of states (18 atoms, 168 k-points, 1,144-point k-mesh for the density of states, spin-polarised): 24 min on 16 vCPUs (Intel Xeon)."]}}